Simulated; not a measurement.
{"material": "amorphous Al₆₁Hf₁₈Si₁₄Zr₇ oxide", "nominal_atomic_percent": {"Al": 22.63, "Hf": 6.68, "O": 62.89, "Si": 5.19, "Zr": 2.6}, "how_its_cells_were_made": "The learned potential PET-MAD-S 1.6 cooled 6 melts of about 99 atoms (starting temperature 2900 to 3800 K) at 65 to 84 K/ps, with its pressure corrected to DFT's, to 45% of their starting temperature, and then to 300 K in a few ps. VASP, in r²SCAN+rVV10 without spin, then relaxed each glass's atoms and volume at 0 K. Springs kept the hot anions from pairing. So fast a quench leaves more disorder than a real glass has, and the composition may really crystallise or unmix.", "cell": "Number 1 of 6. One cell's values scatter about the glass's.", "atoms_in_the_cell": {"Al": 22, "Hf": 7, "O": 63, "Si": 5, "Zr": 3}, "structure": {"method": "A learned potential's quench, last relaxed in r²SCAN+rVV10 by our DFT code.", "cubic_cell_side_angstrom": 10.289, "positions_angstrom": {"Al": [[7.9, 6.9, 8.94], [0.37, 0.86, 1.01], [6.1, 1.55, 3.2], [9.27, 8.99, 6.67], [1.15, 0.52, 7.87], [4.04, 4.25, 2.53], [0.05, 2.99, 6.41], [5.6, 5.26, 6.86], [6.67, 5.4, 4.0], [3.27, 1.5, 2.67], [7.45, 1.99, 0.23], [7.78, 4.19, 8.06], [0.85, 0.93, 4.4], [3.52, 10.26, 6.63], [5.96, 10.13, 0.48], [2.64, 6.33, 3.3], [3.11, 10.14, 10.04], [3.2, 6.72, 6.61], [9.95, 4.96, 0.0], [9.69, 6.14, 2.89], [1.72, 8.64, 5.32], [8.16, 1.28, 4.98]], "Hf": [[1.5, 8.7, 2.0], [4.0, 7.05, 0.18], [3.52, 3.31, 5.36], [2.04, 4.64, 8.32], [1.09, 7.63, 8.48], [7.6, 8.66, 4.27], [6.85, 4.91, 1.02]], "O": [[6.45, 1.25, 1.52], [9.31, 7.27, 7.85], [8.26, 5.18, 9.62], [6.71, 8.17, 8.73], [5.71, 8.18, 3.82], [4.29, 1.21, 10.14], [5.09, 7.13, 6.78], [0.06, 9.42, 8.02], [7.7, 6.61, 4.87], [4.67, 2.64, 3.53], [9.13, 10.06, 5.16], [10.1, 1.71, 7.59], [6.66, 0.73, 9.38], [3.18, 6.48, 8.73], [9.2, 4.21, 6.92], [3.6, 9.43, 5.01], [0.1, 1.66, 2.57], [7.57, 2.58, 3.8], [10.18, 4.83, 1.71], [4.53, 0.2, 2.85], [7.44, 8.68, 6.36], [9.91, 5.04, 4.34], [3.4, 3.55, 9.22], [5.78, 6.29, 0.03], [9.12, 1.29, 0.18], [5.2, 9.78, 7.22], [2.32, 1.92, 4.11], [2.43, 8.32, 7.02], [1.56, 0.27, 6.07], [1.03, 6.9, 2.72], [2.63, 7.05, 4.91], [5.6, 5.03, 2.61], [8.19, 2.71, 8.92], [0.29, 3.59, 9.35], [1.26, 6.06, 7.05], [0.97, 1.2, 9.62], [2.22, 0.39, 1.45], [3.72, 4.95, 6.77], [7.44, 1.57, 6.51], [3.35, 5.77, 1.64], [2.99, 4.67, 3.88], [4.23, 1.71, 6.42], [0.9, 5.96, 9.62], [7.21, 9.15, 1.31], [8.83, 7.38, 0.17], [6.87, 0.26, 4.15], [6.05, 3.7, 7.76], [7.97, 5.37, 2.72], [2.08, 8.5, 10.23], [7.29, 5.83, 7.43], [1.22, 9.56, 3.77], [9.87, 2.2, 4.92], [5.7, 3.4, 0.26], [5.7, 4.64, 5.22], [10.27, 7.9, 5.59], [1.74, 3.37, 6.59], [3.36, 2.94, 1.49], [2.83, 0.16, 8.3], [4.55, 9.05, 0.19], [8.86, 7.83, 2.78], [8.11, 3.31, 1.26], [3.39, 8.12, 2.65], [10.03, 9.45, 1.24]], "Si": [[9.79, 2.12, 9.18], [4.36, 9.06, 3.64], [8.65, 8.52, 1.27], [6.06, 8.4, 7.29], [4.19, 2.79, 0.07]], "Zr": [[9.32, 6.09, 6.07], [9.28, 3.35, 2.98], [5.98, 1.6, 7.67]]}}, "density": {"method": "The volume that VASP's r²SCAN+rVV10 gave after the learned potential's quench.", "known_error": "It was 4% from the measured density (root mean square) in 45 oxide glasses and dense films.", "g_per_cm3": 4.98}, "thermal_conductivity": {"method": "Calculated by the harmonic theory of Allen and Feldman, in r²SCAN+rVV10 without spin, by our plane-wave PAW DFT code. That relaxed the cell's atoms again at its volume, to 0.003 eV/Å, and found its force constants by perturbation theory, at 500 eV and Γ. They were interpolated to 4×4×4 wavevectors, with the long-ranged forces of the Born charges. A mode's diffusivity sums its couplings to the others by the heat flux, and we gave that sum's delta function a Gaussian's standard deviation of 1.5 meV, which is four spacings of the lower half of the modes. The modes have Bose–Einstein statistics, and the structure is frozen at every temperature. Anharmonicity, the long free paths of sound waves, any electrons' heat and a film's interfaces are left out.", "known_error": "It usually reads low, and it failed its check on films. For about 55 bulk oxide glasses at room temperature, it gave a median 0.8 of the measured value, and 0.65 to 1.1 for eight in ten. About a quarter of those were measured as diffusivities, which we multiplied by our own heat capacities. For 19 oxide and nitride films the median was 0.8 too, but that range was 0.5 to 1.6, and it predicted the changes between one laboratory's films no better than assuming none. In–Zn and In–Ga–Zn oxides read 0.45 to 0.75, and no oxide of Hf or Zr could be checked. Other temperatures are nearly unchecked, and the cold values can be much lower still, as Si₃N₄'s was at 100 K.", "at_300_k_w_per_m_k": 1.12, "along_x_y_and_z_at_300_k_w_per_m_k": [1.12, 1.2, 1.05], "by_temperature_w_per_m_k": {"100 K": 0.433, "150 K": 0.677, "200 K": 0.871, "250 K": 1.02, "300 K": 1.12, "400 K": 1.26, "500 K": 1.34, "600 K": 1.39}}, "dielectric_response": {"method": "Perturbation theory in r²SCAN+rVV10 by our DFT code, on a shifted 2×2×2 mesh, with the ions' part from the harmonic modes at Γ. One soft mode can dominate that part in a cell.", "known_error": "These weren't themselves checked against measurements. In 356 oxide cells both constants were a median 2% above those of a method in VASP, whose static constant erred by about 25% against measured oxides. That one was 1.6 to 1.8 times too high for five of nine films with much La or Zr, and only 0.4 to 0.6 of the four highest measured constants, those of Nb₂O₅, SrTa₂O₆, LaLuO₃ and a bismuth borate.", "electronic_dielectric_constant": 3.35, "static_dielectric_constant": 13.3, "mean_born_charges_e": {"Al": 2.97, "Hf": 4.7, "O": -2.06, "Si": 3.43, "Zr": 4.7}}, "run_times": ["r²SCAN+rVV10 relaxation, perturbation theory with a field and Allen–Feldman sums in our DFT code (100 atoms): 445 s on 16 vCPUs (AMD EPYC)."]}